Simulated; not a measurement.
{"formula": "Sc4C3", "space_group": "I-43d", "property": "point defect", "of": {"defect": "interstitial H"}, "method": {"name": "r²SCAN supercell at one k-point, searched from several starting structures in PBEsol, corrected for its size, and set against HSE06's band edges", "program": "VASP 6.6.1, with our DFT code for the band edges and the permittivity, and pydefect 0.10.1 for the correction", "known_error": "Hydrogen's levels were 0.07 eV from measured ones on average in eight semiconductors; formation energies were 0.5 eV off for Schottky and Frenkel pairs, nearly all in halides, and a like calculation of neutral oxygen vacancies was 0.8 eV off."}, "notes": ["Charges from +1 to −1 were calculated, in a supercell of 56 atoms whose images lie 10.2 Å apart. There, at one mean-value k-point, away from Γ, VASP relaxed eleven defect structures with PBEsol, and then, with r²SCAN, the best at each charge that the defect held. A relaxation stops, often at its first step in the second functional, once it is predicted to gain under 4 meV more in the first or 8 meV in the second, and that gain is counted. One that runs out of steps may have up to 50 meV left. The size correction (after Kumagai and Oba) uses a static permittivity of 52.", "H₂ is taken as no richer than at 1000 K and 1 bar, and all else is at 0 K.", "Only the nearest neighbours are listed, so longer bonds may be left out.", "The remaining notes are on the crystal's structure and ground state.", "In an intermetallic compound, boride, carbide or silicide of a transition metal, the gap in r²SCAN can be too wide as well as too narrow."], "structure": {"cell": {"a": 7.203}, "sites": [["Sc", "16c", 0.0491, 0.0491, 0.0491], ["C", "12a", 0.375, 0, 0.25]], "relaxed_in": "r²SCAN", "starting_structure": "a calculated one from the Materials Project"}, "values": {"host_band_gap_eV": 1.01, "stable_charges": [1, -1], "transition_levels": [{"charges": "+1/-1", "above_valence_band_eV": 0.34, "below_conduction_band_eV": 0.67}], "formation_energy_with_fermi_level_at_valence_band_top_eV": {"+1": 1.28, "-1": 1.97}, "formation_energy_with_fermi_level_in_mid_gap_eV": 1.47, "growth_for_these_energies": {"favours_the_defect": "most", "chemical_potentials_from_elements_at_0_K_eV": {"H": -1.07}, "in_equilibrium_with": ["solid Sc₁₅C₁₉ from the Materials Project", "solid Sc₃C₂H from Alexandria"]}}, "ground_state": {"method": "r²SCAN", "program": "our DFT code", "energy_above_hull_meV_per_atom": 0, "magnetic_order": "none"}, "notes_on_the_results": {"notes": ["Aligned by the mean electrostatic potential, HSE06's valence-band top lies 0.16 eV below r²SCAN's, and its conduction-band bottom 0.27 eV above r²SCAN's, whose gap is 0.58 eV with the supercell's settings. Unless it is said below, a deep level stays put while those edges move, so its depth changes by that edge's shift.", "The level (+1/−1) takes more than one electron at once (negative U), and there the charge 0 lies 0.34 eV higher by a hydrogen-like estimate.", "At a charge of +1, it has 1 C at 1.12 Å. At a charge of −1, it has 4 Sc at 1.88 to 1.91 Å.", "From H₂ gas at 1000 K and 1 bar, whatever else that would form, H⁺ costs 0.92 eV with the Fermi level at the valence-band top."]}, "run_times": {"this_property": ["Our DFT code, r²SCAN single point (14 atoms, 4×4×4 k-mesh): 8 s on 4 vCPUs (AMD EPYC).", "Our DFT code, HSE06 single point with band energies (14 atoms, 5×5×5 k-mesh, bands at 2 k-points): 63 s on 16 vCPUs (AMD EPYC).", "Our DFT code, r²SCAN single point with band energies (14 atoms, 5×5×5 k-mesh, bands at 4 k-points): 8 s on 4 vCPUs (AMD EPYC).", "Our DFT code, r²SCAN DFPT Γ-point phonons, permittivity and Born charges with their ground state (14 atoms, 6×6×6 k-mesh, 10×10×10 k-mesh for the density and further k-points of its own for the field's response): 57 s on 16 vCPUs (AMD EPYC).", "pydefect, finite-size charge corrections, 11 runs: 2 s each on 4 vCPUs (AMD EPYC), summing to 22 s.", "Its runs, timed or not, include those on the perfect crystal, and any on an element, but not those behind its hull of competing phases."]}}